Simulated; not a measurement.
{"formula": "Ti5Te4", "space_group": "I4/m", "property": "phonon-limited electrical resistivity", "method": {"name": "An attempt at harmonic phonons and their coupling to the electrons by linear response in r²SCAN, without spin–orbit coupling, and then at the Boltzmann equation, whose result our own script scales to the converged plasma energy", "program": "dft", "known_error": "In our tests it gave 0.35 to 1.6 times the measured resistivities of 37 compounds, and typically 0.85 times."}, "notes": ["The DFT code relaxed the crystal again in r²SCAN, where its volume is 6.5% smaller, its cell's proportions change by 4% and its atoms move by up to 0.15 Å. Linear response gave its harmonic phonons and their coupling to the electrons, on a mesh that stands for a supercell 11 Å wide. The electrons' smearing of 0.4 eV, with which the phonons were calculated, can hide a weak charge-density wave. For the sums over the Fermi surface, the phonons and their coupling were interpolated onto a much denser mesh.", "Spin fluctuations are left out, and if they are strong here they would add to the resistivity."], "caution": "Some of these results are doubtful; see the notes after them.", "values": {"resistivity_300K_microohm_cm": null}, "structure": {"cell": {"a": 10.302, "c": 3.93}, "sites": [["Ti", "2a", 0, 0, 0], ["Ti", "8h", 0.3185, 0.3926, 0], ["Te", "8h", 0.0683, 0.2724, 0]], "relaxed_in": "r²SCAN", "starting_structure": "a measured one from the Crystallography Open Database"}, "ground_state": {"method": "r²SCAN", "program": "dft", "energy_above_hull_meV_per_atom": 0, "magnetic_order": "antiferromagnetic"}, "notes_on_the_results": {"notes": ["No value is given. The ground state has moments, which a run in PBEsol didn't keep, and this calculation is of the crystal without them.", "The run's numbers follow all the same. They may be far off.", "By the Boltzmann equation, phonons give a perfect crystal 100 μΩ cm at 300 K, as the inverse of its mean conductivity. It is 91.5 in the plane of a and b, and 125 along c.", "Carriers, in r²SCAN: a plasma energy of 2.27 eV, 0.69 states per eV per atom at the Fermi level, and a root mean square speed of 0.25 × 10⁶ m/s. The plasma energy is a root mean square over directions. It is 2.38 in the plane of a and b, and 2.06 along c.", "Scattering: λ = 0.45, and λ_tr = 0.47 with each collision counted by how much it turns the current. Half of λ_tr comes from phonons under 15.3 meV. The lifetime, by Drude's formula, is 9.42 fs.", "In μΩ cm, the resistivity is 1207 λ_tr over the square of the plasma energy in eV, times 0.96 for how fully 300 K excites the phonons, and times 0.95 for the rest: the current favours the states that scatter least, and the bands change within kT of the Fermi level. With only the temperature and the phonons' excitation changed, as in Ziman's formula, it rises by 0.363% per K at 300 K, and falls to 16 μΩ cm at 77 K, where that formula errs high. Half of the resistivity at 77 K comes from phonons under 11.7 meV.", "The mean free path, weighted by the current, is 2.69 nm. That is so short that a real crystal's resistivity would begin to saturate, below this value. A square wire 8 nm wide along b, the best of three directions at right angles, would have 118 μΩ cm, if its walls scatter every electron diffusely. Wires in other directions may differ: in our two tests on cubic metals, they gave up to 7% more in NiAl, and about twice as much in ReO₃.", "By Drude's formula, the resistivity is scaled from the plasma energy on the Fermi surface's mesh to the converged one. The mean free path isn't scaled, and its change with the mesh isn't given. With an eighth of the points on the mesh for the Fermi surface, the resistivity comes out 3% higher, and changes by up to 4% along single directions, and the wire's differs by 5%. The full mesh's density of states is within 3% of the converged one. The phonons' own mesh wasn't refined. The phonons were calculated directly at none of the wavevectors that would double the primitive cell, so an instability there could be missed.", "The remaining notes are on the crystal's structure and ground state.", "Its volume ends 7% larger than in the measured structure from which it began, which is beyond the usual error.", "Only some starts reach its moments, and DFT often gives such a metal moments that the real one lacks, so this one's may not be real.", "In its magnetic order, a distortion strains the crystal by up to 1.7% and shifts atoms by up to 0.07 Å, which is averaged out in the structure that is given."]}, "run_times": {"this_property": ["r²SCAN single point (9 atoms, 48 k-points): 8 s on 4 vCPUs (AMD EPYC).", "r²SCAN single point (9 atoms, 648 k-points): 10 s on 16 vCPUs (AMD EPYC).", "r²SCAN relaxation (9 atoms, 180 k-points, 6 steps): 10 s on 16 vCPUs (AMD EPYC).", "r²SCAN DFPT electron–phonon coupling with its ground state, Boltzmann resistivity and Eliashberg equations (9 atoms, 9×9×9 k-mesh, 3×3×3 q-mesh, 22×22×22 fine k- and q-mesh): 14 h on 60 vCPUs (Intel Xeon).", "Together these used 843 vCPU-hours."]}}